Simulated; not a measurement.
{"material": "bilayer LaOI", "family": "bilayers of layered halides, oxides and other crystals", "design": {"layer": "LaOI"}, "joint": "bilayer LaOI", "method": "Two layers in vacuum, at 0 K, with their atoms and lattice relaxed in r²SCAN+rVV10 (PAW, 500 eV, and 700 eV for the lattice). They are also pressed up to 1.2 Å closer and relaxed again, and the lower minimum is kept. Stiffnesses are those between the layers' centres of mass, with each plane of atoms free to move as a whole, and that for shear is the mean of two directions. The parted layers keep the joint's lattice. Where a crystal has two unlike gaps that alternate, only one is calculated. Band gaps are found on a k-mesh, where any spin–orbit shift is r²SCAN's, and any shift to HSE06 is interpolated from a mesh that may be coarser. Energies and forces have no spin–orbit coupling or dipole correction. No other stacking, magnetic order or charge-density wave is sought.", "check_against_measurements": {"summary": "The gap was compared with those of 43 bulk crystals (Crystallography Open Database), 36 of them with halogens outermost. On the 40 that gave a value it was 0.02 Å too wide on average, and 0.11 Å off in a change between two of them, against 1.0 Å for predicting none. Only three had gaps under 2 Å, which came out about 0.16 Å too narrow, and without them the error is 0.09 Å against 0.46. All but one had at most 8 atoms in a layer's cell, as only half of the list does. The comparison leaves out hydroxides, which are unchecked, and five layers with pnictogens outermost that had been compared earlier, one of which was 1.1 Å wider than its bulk crystal. The stiffnesses were compared with 13 crystals' each, nearly all from a bulk crystal's elastic constants or vibrations, which needn't be a bilayer's. A change in the shear stiffness was off by a factor of 2.3, against 2.7 for predicting none, and one in the normal stiffness by a factor of 2.6, which is no better than predicting none. Without that same pnictogen the factors are 1.5 and 1.9. The work of separation is unchecked.", "properties": {"gap between the layers": {"bar": "met", "least_change_taken_as_resolved": "0.35 Å"}}, "failed": {"normal stiffness": "an error in a change of 0.96 in the logarithm, against a bar of 0.25 and 0.88 for predicting no change"}}, "start": "The layers began as they lie in a measured crystal, of space group 129 (the Crystallography Open Database's entry 9009171; Wyckoff, Crystal Structures, volume 1, 1963). Their gap began at 2.92 Å. Once relaxed, they were pressed 1.2 Å closer and relaxed again, which led to the same energy, within 0.002 J/m².", "spins": "The calculation has no spin polarisation, since parallel spins didn't lower the energy of one layer, as it began, by over 5 meV a cell.", "k_mesh": [13, 13], "values": {"normal_stiffness_GPa_per_nm": 29.6, "breathing_mode_per_cm": 17.4, "breathing_mode_share_of_rigid_motion": 0.99, "shear_stiffness_GPa_per_nm": 18.4, "shear_modes_per_cm": [13.7, 13.7], "gap_between_outermost_nuclei_angstrom": 3.052, "nearest_atoms": "I–I", "nearest_distance_angstrom": 4.23, "work_of_separation_J_per_m2": 0.255, "rigid_pull_angstrom_and_J_per_m2": [[-0.3585, 0.0301], [-0.1785, 0.0066], [0.0015, 0.0], [0.1815, 0.0052], [0.3615, 0.0181], [0.5415, 0.0353], [0.7215, 0.0546], [0.9015, 0.0743], [1.0815, 0.0934]], "one_layer_as_it_lies_in_the_joint": {"method": "HSE06 plus r²SCAN's spin–orbit shift", "band_gap_eV": 4.53}, "bilayer": {"method": "HSE06 plus r²SCAN's spin–orbit shift", "band_gap_eV": 4.38}}, "structure_before_relaxing": {"lattice_angstrom": [[4.144, 0.0, 0.0], [0.0, 4.144, 0.0], [0.0, 0.0, 30.24]], "symbols": ["La", "O", "O", "I", "La", "I", "La", "O", "O", "I", "La", "I"], "positions_angstrom": [[2.072, 0.0, 11.789], [0.0, 0.0, 10.557], [2.072, 2.072, 10.557], [0.0, 2.072, 13.66], [0.0, 2.072, 9.325], [2.072, 0.0, 7.454], [2.072, 0.0, 20.915], [0.0, 0.0, 19.683], [2.072, 2.072, 19.683], [0.0, 2.072, 22.786], [0.0, 2.072, 18.451], [2.072, 0.0, 16.58]], "layer": [0, 0, 0, 0, 0, 0, 1, 1, 1, 1, 1, 1]}, "structure": {"lattice_angstrom": [[4.1458, 0.0, 0.0], [0.0, 4.1458, 0.0], [0.0, 0.0, 30.24]], "symbols": ["La", "O", "O", "I", "La", "I", "La", "O", "O", "I", "La", "I"], "positions_angstrom": [[2.073, 0.0, 11.722], [0.0, 0.0, 10.533], [2.073, 2.073, 10.533], [0.0, 2.073, 13.593], [0.0, 2.073, 9.345], [2.073, 0.0, 7.457], [2.073, 0.0, 20.893], [0.0, 0.0, 19.705], [2.073, 2.073, 19.705], [0.0, 2.073, 22.782], [0.0, 2.073, 18.517], [2.073, 0.0, 16.645]], "layer": [0, 0, 0, 0, 0, 0, 1, 1, 1, 1, 1, 1]}, "run_times": ["r²SCAN+rVV10 single points (6 atoms): 28 s on 4 vCPUs (Intel Xeon).", "r²SCAN+rVV10 single points (6 atoms): 9 s on 16 vCPUs (AMD EPYC).", "r²SCAN+rVV10 relaxation of the lattice in the DFT code, 2 runs (12 atoms): 101 to 116 s each on 16 vCPUs (AMD EPYC).", "r²SCAN+rVV10 relaxation (12 atoms): 45 s on 16 vCPUs (Intel Xeon).", "r²SCAN+rVV10 relaxation, 2 runs (6 atoms): 109 s each on 4 vCPUs (Intel Xeon).", "r²SCAN+rVV10 single points, 7 runs (12 atoms): 9 to 219 s each on 16 vCPUs (AMD EPYC).", "r²SCAN+rVV10 band edges, 4 runs (6 to 12 atoms): 5 to 16 s each on 16 vCPUs (AMD EPYC, Intel Xeon).", "r²SCAN spin–orbit band edges, 2 runs (6 to 12 atoms): 23 to 75 s each on 16 vCPUs (AMD EPYC).", "HSE06 band edges, 2 runs (6 to 12 atoms): 39 to 210 s each on 16 vCPUs (AMD EPYC)."]}